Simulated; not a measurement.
{"formula": "LaNp2O6", "space_group": "P-1", "property": "Bader charges", "method": {"name": "r²SCAN+U (U = 1 eV on Np), with Bader's analysis of the density", "program": "our DFT code", "known_error": "In our tests on over 100 crystals, our DFT code's and VASP's mean charges of an element differed by 0.01 e in the median, and by about 0.3 e at most, in perchlorates, where our DFT code's match a calculation with all the electrons."}, "notes": ["Sites are numbered by element in the order of the structure's list, and are given only where an element's atoms differ by 0.05 e or more.", "A Bader charge is not an oxidation state: in a salt it's usually smaller, and in an alloy it also counts how the atoms share the space.", "Our own script averages the atoms' charges, and gives any maximum of the density on a bond between two like atoms of a non-metal or metalloid to those atoms.", "The values leave out spin–orbit coupling.", "The remaining notes are on the crystal's structure and ground state.", "The ground state's moments on neptunium are the spins alone, without the orbital moments that spin–orbit coupling brings. The real moments on neptunium, and their order, may be quite different, or they may vanish.", "With spin–orbit coupling a gap in r²SCAN+U is usually too narrow, so it needn't be nearer the real one than the gap without.", "r²SCAN+U can choose the wrong magnetic order, or give one to a crystal that really has none.", "With a U, an order of the f orbitals can distort a crystal far more than it really does."], "caution": "The crystal's structure or ground state is in some doubt; see the notes after the results.", "structure": {"cell": {"a": 3.938, "b": 6.823, "c": 9.266, "alpha": 90.26, "beta": 90.64, "gamma": 91.22}, "sites": [["La", "1a", 0, 0, 0], ["La", "1e", 0.5, 0.5, 0], ["Np", "2i", 0.0064, 0.3297, 0.6612], ["Np", "2i", 0.4928, 0.8363, 0.6635], ["O", "2i", 0.0148, 0.6637, 0.1138], ["O", "2i", 0.0153, 0.9999, 0.7272], ["O", "2i", 0.0248, 0.3329, 0.4322], ["O", "2i", 0.4719, 0.4983, 0.7202], ["O", "2i", 0.4776, 0.8333, 0.4132], ["O", "2i", 0.4963, 0.1723, 0.0985]], "relaxed_in": "r²SCAN+U (U = 1 eV on Np)", "starting_structure": "a calculated one from the Alexandria database"}, "values": {"mean_charges_e": {"La": 2.17, "Np": 2.65, "O": -1.24}, "charges_of_unlike_sites_e": {"Np1": 2.73, "Np2": 2.57, "O1": -1.23, "O2": -1.27, "O3": -1.19, "O4": -1.23, "O5": -1.22, "O6": -1.32}, "mean_basin_volumes_Å3": {"La": 17.6, "Np": 15.2, "O": 12.7}}, "ground_state": {"method": "r²SCAN+U", "program": "our DFT code", "energy_above_hull_meV_per_atom": 11, "magnetic_order": "ferromagnetic", "kind_of_order_is_decided_in_this_method": false}, "notes_on_the_results": {"notes": ["The remaining notes are on the crystal's structure and ground state.", "The crystal's relaxation began in space group P-3m1 with 9 atoms in the primitive cell, and didn't keep that symmetry.", "The magnetic order is undecided, since an order that lay near or below parallel spins in rougher runs has no final run on this structure."]}, "run_times": {"this_property": ["Our DFT code, r²SCAN+U single point with Bader charges (36 atoms, 80 k-points, spin-polarised): 5.9 min on 16 vCPUs (Intel Xeon)."]}}